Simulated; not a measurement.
{"material": "Al0.75Sc0.25N with Gd on 8.33% of the cation sites, stress-free", "series": ["Wurtzites with 4 Gd on cation sites, in a cell of 48 formula units, stress-free: the host changes", "Al0.75Sc0.25N with 4 X on cation sites, in a cell of 48 formula units, stress-free: the element X changes", "Al0.75Sc0.25N with n Gd on cation sites, in a cell of 48 formula units, stress-free: the number n changes"], "method": "Plane-wave PAW DFT in our DFT code, with static nuclei, in a neutral periodic cell of 48 formula units, Al32Sc12Gd4N48. Structures were searched with the learned potential PET-MAD, which also proposed the steps, and relaxed on r²SCAN+rVV10's forces at the k-point (¼, ¼, ¼). Values in r²SCAN, PBEsol and LDA are each relaxed again in that functional, on its own lattice, and HSE06's are single points on the r²SCAN+rVV10 structures. Energies, gaps and charges are taken on four k-points that include Γ, after a search for lower electronic states, which also tries spin in the main method, and in the others if the gap is narrow. A gap is between the last filled and the first empty level there, a defect's included. The smooth cutoff is centred at 570 eV, or 510 eV in HSE06. The cell's size and c/a are free, and it keeps its hexagonal shape. The cations are in one fixed quasi-random arrangement. The 4f shell of Gd is held in the core. Coordinations are Hoppe's effective ones, with their weighted bond lengths. The dopants' and vacancies' sites aren't searched again in the reversed state, so it can differ in energy. Uniform reversal is a climbing elastic band on which the columns of atoms along c are held in step. The atoms are otherwise free. A barrier is its top over the starting state. That top wasn't tested for a second unstable direction, so a lower way may lie beside it. The polarisation is half the charge that a reversal moves along c, by Berry phases. Those phases, and the images' and the reversed state's energies, are at (¼, ¼, ¼). The steepest slope is the field along c at which the band's own path would run downhill throughout. Nothing is relaxed in a field, so it only estimates the intrinsic coercive field. Real films switch by nuclei and moving walls, at lower fields. The free path holds no atoms, and its barrier depends on the cell's size. It was searched with PET-MAD, on which its way between the saddles rests. The other methods have only the saddle that is highest in the main one.", "known_errors": ["The checks against measurements give mean differences, for r²SCAN+rVV10 unless another method is named. Our marks were set beforehand. A value's is in brackets, and changes between compositions or stresses have to be within 50% of their size, with 80% going the right way.", "The polarisation, against the remanent one of AlScN, AlBN, AlYN, AlGdN, GaScN and ZnMgO films: 7% off on 15 values (mark 10%); the changes are 37% off; 6 of 6 go the right way. This met our marks.", "The steepest slope of a uniform reversal's energy against its polarisation, in stress-free cells, against alloy films' coercive fields: 4.0 times as large on 9 values (mark 50%). This missed our marks. In clamped AlScN it's 6 times. Films switch by nuclei and moving walls.", "That slope's relative changes, against those of coercive fields: the changes are 39% off; 12 of 14 go the right way. This met our marks.", "Barriers have no measured values. Other dopants weren't checked, nor the effects of vacancies.", "VASP's r²SCAN+rVV10 differs by 1% on 6 barriers (of 228 meV per formula unit on average).", "In undoped crystals, on 24 barriers (of 409 meV per formula unit on average), the differences from the RPA are 3% for r²SCAN+rVV10, 4% for r²SCAN, 8% for PBEsol, 4% for LDA and 2% for HSE06.", "The free path is searched twice, the second time harder, and the lower sound one is kept. ", "Our DFT code warns that the Berry phases' mesh is coarse, but 2×2×4 k-points changed 7 polarisations by 0.2% at most.", "Another quasi-random arrangement of the dopants changed 12 uniform barriers by 4% on average, and 19 meV per formula unit at most."], "starting_state": {"r²SCAN+rVV10": {"a_A": 3.285, "c_A": 5.051, "c_over_a": 1.538, "mean_u": 0.3943, "least_and_most_buckling_of_a_column_A": [0.28, 0.66], "volume_per_cation_site_A3": 23.6, "by_element": {"Al": {"coordination": 4.0, "bond_A": 1.91, "bader_charge_e": 2.49}, "Gd": {"coordination": 4.1, "bond_A": 2.232, "bader_charge_e": 1.86}, "Sc": {"coordination": 4.0, "bond_A": 2.086, "bader_charge_e": 1.88}, "N": {"coordination": 3.7, "bond_A": 1.951, "bader_charge_e": -2.29}}}, "gap_eV": {"r²SCAN+rVV10": 3.53, "HSE06": 4.38}}, "uniform_reversal": {"by the layered hexagonal structure": {"motion": "Each buckled layer flattens, and buckles the other way.", "barrier_meV_per_formula_unit": {"r²SCAN+rVV10": 141.3, "r²SCAN": 150.6, "PBEsol": 102.9, "LDA": 98.9, "HSE06": 138.4}, "polarisation_uC_per_cm2": {"r²SCAN+rVV10": 109.8, "r²SCAN": 110.2, "PBEsol": 108.2, "LDA": 109.1}, "steepest_slope_as_a_field_there_and_back_MV_per_cm": {"r²SCAN+rVV10": [18.0, 16.8], "r²SCAN": [18.8, 17.8], "PBEsol": [13.9, 13.0], "LDA": [13.7, 12.7]}, "reversed_state's_energy_meV_per_formula_unit": {"r²SCAN+rVV10": 15.9, "r²SCAN": 15.2, "PBEsol": 13.8, "LDA": 14.9}, "r²SCAN+rVV10": {"anions'_mean_travel_against_the_cations_A": 1.077, "effective_charge_of_an_anion_over_that_travel_e": -3.0, "images": {"charge_switched_uC_per_cm2": [0.0, 6.9, 16.5, 30.6, 51.2, 82.2, 123.3, 149.8, 173.4, 190.8, 203.5, 212.8, 219.6], "energy_meV_per_formula_unit": [0.0, 7.9, 31.0, 67.5, 107.6, 134.8, 140.7, 134.2, 109.2, 75.3, 44.3, 23.4, 15.9], "largest_force_left_eV_per_A": 0.08}}, "top": {"r²SCAN+rVV10": {"a_A": 3.452, "c_A": 4.382, "c_over_a": 1.269, "mean_u": 0.5127, "least_and_most_buckling_of_a_column_A": [-0.07, -0.03], "volume_per_cation_site_A3": 22.62, "by_element": {"Al": {"coordination": 4.3, "bond_A": 1.971, "bader_charge_e": 2.5}, "Gd": {"coordination": 4.8, "bond_A": 2.247, "bader_charge_e": 1.85}, "Sc": {"coordination": 4.7, "bond_A": 2.114, "bader_charge_e": 1.88}, "N": {"coordination": 4.3, "bond_A": 2.014, "bader_charge_e": -2.29}}}, "gap_eV": {"r²SCAN+rVV10": 1.91, "HSE06": 2.7}}}}, "lowest_free_path_found": {"search": "PET-MAD relaxed 10 paths, towards 1 reversed state. The one that was kept, by its r²SCAN+rVV10 top, began as the route by the layered hexagonal structure, taken by single columns. It has 18 high summits in PET-MAD, of which r²SCAN+rVV10 refined 1.", "barrier_meV_per_formula_unit": {"r²SCAN+rVV10": 65.5, "r²SCAN": 62.9, "PBEsol": 61.1, "LDA": 63.8, "HSE06": 60.6}, "r²SCAN+rVV10": {"barrier_eV_per_cell": 3.14, "barrier_over_the_lowest_uniform_one": 0.46, "columns_at_the_top": {"under a fifth of the way": 10, "on their way": 1, "over four fifths of the way": 13}}, "top": {"r²SCAN+rVV10": {"a_A": 3.308, "c_A": 5.044, "c_over_a": 1.524, "mean_u": 0.5181, "least_and_most_buckling_of_a_column_A": [-0.64, 0.64], "volume_per_cation_site_A3": 23.9, "by_element": {"Al": {"coordination": 3.9, "bond_A": 1.907, "bader_charge_e": 2.49}, "Gd": {"coordination": 4.2, "bond_A": 2.249, "bader_charge_e": 1.88}, "Sc": {"coordination": 4.0, "bond_A": 2.086, "bader_charge_e": 1.89}, "N": {"coordination": 3.6, "bond_A": 1.947, "bader_charge_e": -2.29}}}, "gap_eV": {"r²SCAN+rVV10": 3.06, "HSE06": 3.89}}}, "changes": {"from": "AlN with Sc on 25% of the cation sites, stress-free", "the barrier to uniform reversal by the layered hexagonal structure, in meV per formula unit": {"r²SCAN+rVV10": 23.9, "r²SCAN": 23.8, "PBEsol": 17.5, "LDA": 19.1, "HSE06": 23.1, "methods_agree_on_the_sign": "yes"}, "the barrier on the lowest free path found, in meV per formula unit": {"r²SCAN+rVV10": -9.7, "r²SCAN": -10.3, "PBEsol": -10.3, "LDA": -9.6, "HSE06": -11.7, "methods_agree_on_the_sign": "yes"}, "the polarisation that reverses by the layered hexagonal structure, in μC/cm²": {"r²SCAN+rVV10": -7.1, "r²SCAN": -7.1, "PBEsol": -7.4, "LDA": -7.5, "methods_agree_on_the_sign": "yes"}}, "r²SCAN+rVV10_structure_at_the_top_by_the_layered_hexagonal_structure": {"cell_A": [[10.357, 0.0, 0.0], [0.0, 11.959, 0.0], [0.0, 0.0, 8.765]], "fractional_positions": {"Al": "0.9982 0.0000 0.9715; 0.1597 0.2414 0.9855; 0.0012 0.1566 0.2269; 0.1676 0.4070 0.2191; 0.9975 0.9976 0.4690; 0.1621 0.2435 0.4567; 0.9983 0.1503 0.7144; 0.0006 0.4947 0.9811; 0.1621 0.9232 0.2252; 0.9987 0.4958 0.4607; 0.1636 0.7560 0.4757; 0.9914 0.6726 0.7154; 0.1589 0.9185 0.7147; 0.3335 0.1692 0.2209; 0.4988 0.4117 0.2260; 0.5063 0.2466 0.4655; 0.3337 0.4997 0.9776; 0.5025 0.7596 0.9641; 0.5011 0.9249 0.2236; 0.5015 0.7610 0.4759; 0.5037 0.9211 0.7167; 0.8444 0.2352 0.9746; 0.6700 0.1611 0.2294; 0.6689 0.9995 0.4684; 0.8369 0.2329 0.4667; 0.6717 0.1564 0.7124; 0.8314 0.7610 0.9580; 0.8342 0.9266 0.2282; 0.6652 0.5054 0.4641; 0.8303 0.7611 0.4820; 0.6675 0.6821 0.7085; 0.8344 0.9220 0.7121", "Gd": "0.1615 0.4094 0.7252; 0.9937 0.6714 0.2255; 0.8302 0.4059 0.7170; 0.6713 0.5127 0.9752", "Sc": "0.1594 0.7537 0.9623; 0.3269 0.9988 0.9733; 0.5065 0.2477 0.9775; 0.3318 0.9988 0.4682; 0.3322 0.1651 0.7194; 0.5045 0.4162 0.7130; 0.3378 0.6740 0.2202; 0.3320 0.4985 0.4612; 0.3377 0.6751 0.7186; 0.6728 0.9968 0.9729; 0.8349 0.3991 0.2265; 0.6626 0.6838 0.2329", "N": "0.9995 0.9980 0.2315; 0.1645 0.2421 0.2237; 0.0046 0.1587 0.4690; 0.1558 0.4055 0.4600; 0.9982 0.9945 0.7226; 0.1505 0.2256 0.7324; 0.0013 0.1581 0.9862; 0.1665 0.4137 0.9937; 0.0089 0.4853 0.2281; 0.1740 0.7681 0.2323; 0.9972 0.6670 0.4898; 0.1536 0.9152 0.4760; 0.9952 0.5181 0.7286; 0.1534 0.7588 0.7200; 0.9795 0.6621 0.9614; 0.1520 0.9224 0.9777; 0.3313 0.0046 0.2273; 0.5045 0.2456 0.2335; 0.3334 0.1783 0.4692; 0.5088 0.4095 0.4674; 0.3311 0.9885 0.7237; 0.5182 0.2410 0.7216; 0.3250 0.1731 0.9846; 0.4877 0.4179 0.9852; 0.3329 0.4901 0.2230; 0.4971 0.7707 0.2343; 0.3336 0.6798 0.4769; 0.5106 0.9198 0.4758; 0.3409 0.5053 0.7309; 0.5113 0.7643 0.7194; 0.3453 0.6668 0.9755; 0.4978 0.9139 0.9784; 0.6667 0.0011 0.2328; 0.8368 0.2266 0.2387; 0.6672 0.1615 0.4712; 0.8351 0.4102 0.4652; 0.6674 0.9976 0.7201; 0.8373 0.2170 0.7176; 0.6835 0.1681 0.9839; 0.8545 0.3955 0.9853; 0.6581 0.5008 0.2422; 0.8229 0.7750 0.2393; 0.6654 0.6760 0.4802; 0.8331 0.9247 0.4792; 0.6599 0.5230 0.7085; 0.8313 0.7609 0.7135; 0.6675 0.6979 0.9705; 0.8473 0.9156 0.9756"}}, "run_times": ["one route's r²SCAN+rVV10 relaxations and elastic bands in our DFT code, with starts and steps from PET-MAD (96 atoms): 1,712 s on 8 vCPUs (Intel Xeon).", "a search for paths with PET-MAD, and its r²SCAN+rVV10 saddles in our DFT code, 2 runs (96 atoms): 4,192 to 4,527 s each on 16 vCPUs (Intel Xeon).", "r²SCAN+rVV10 single points in our DFT code, with a search for lower electronic states and Bader charges (96 atoms): 2,026 s on 8 vCPUs (Intel Xeon).", "the phases, bands and saddle relaxed again in r²SCAN, in our DFT code, with steps from PET-MAD (96 atoms): 1,378 s on 8 vCPUs (Intel Xeon).", "r²SCAN single points in our DFT code, with a search for lower electronic states (96 atoms): 718 s on 8 vCPUs (Intel Xeon).", "the phases, bands and saddle relaxed again in PBEsol, in our DFT code, with steps from PET-MAD (96 atoms): 454 s on 8 vCPUs (Intel Xeon).", "PBEsol single points in our DFT code, with a search for lower electronic states (96 atoms): 220 s on 8 vCPUs (Intel Xeon).", "the phases, bands and saddle relaxed again in LDA, in our DFT code, with steps from PET-MAD (96 atoms): 962 s on 8 vCPUs (Intel Xeon).", "LDA single points in our DFT code, with a search for lower electronic states (96 atoms): 180 s on 8 vCPUs (Intel Xeon).", "HSE06 single points in our DFT code, with a search for lower electronic states (96 atoms): 1,380 s on 16 vCPUs (AMD EPYC).", "r²SCAN+rVV10 single points in our DFT code, with a search for lower electronic states and Berry phases (96 atoms): 740 s on 8 vCPUs (Intel Xeon).", "r²SCAN single points in our DFT code, with a search for lower electronic states and Berry phases (96 atoms): 494 s on 8 vCPUs (Intel Xeon).", "PBEsol single points in our DFT code, with a search for lower electronic states and Berry phases (96 atoms): 223 s on 8 vCPUs (Intel Xeon).", "LDA single points in our DFT code, with a search for lower electronic states and Berry phases (96 atoms): 352 s on 8 vCPUs (Intel Xeon)."]}